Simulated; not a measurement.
{"formula": "Sr2Co(SeO3)2Cl2", "space_group": "P2_1/c", "property": "Bader charges", "method": {"name": "r²SCAN+U (U = 2.3 eV on Co), with Bader's analysis of the density", "program": "our DFT code", "known_error": "In our tests on over 100 crystals, our DFT code's and VASP's mean charges of an element differed by 0.01 e in the median, and by about 0.3 e at most, in perchlorates, where our DFT code's match a calculation with all the electrons."}, "notes": ["A Bader charge is not an oxidation state: in a salt it's usually smaller, and in an alloy it also counts how the atoms share the space.", "Our own script averages the atoms' charges, and gives any maximum of the density on a bond between two like atoms of a non-metal or metalloid to those atoms.", "The remaining notes are on the crystal's structure and ground state.", "In our tests on oxides, the gap in r²SCAN with a U missed measured ones by 0.5 eV on average, and was about as often too wide as too narrow.", "r²SCAN+U can choose the wrong magnetic order, or give one to a crystal that really has none."], "values": {"mean_charges_e": {"Sr": 1.69, "Co": 1.4, "Se": 2.03, "Cl": -0.77, "O": -1.21}, "mean_basin_volumes_Å3": {"Sr": 17.4, "Co": 9.7, "Se": 15.0, "Cl": 27.3, "O": 14.0}}, "structure": {"cell": {"a": 5.371, "b": 6.45, "c": 13.211, "beta": 111.27}, "sites": [["Sr", "4e", 0.2817, 0.201, 0.7666], ["Co", "2a", 0, 0, 0], ["Se", "4e", 0.42, 0.7383, 0.9252], ["Cl", "4e", 0.064, 0.6709, 0.107], ["O", "4e", 0.1261, 0.6235, 0.3794], ["O", "4e", 0.3795, 0.573, 0.8227], ["O", "4e", 0.3838, 0.0785, 0.106]], "relaxed_in": "r²SCAN+U (U = 2.3 eV on Co)", "starting_structure": "a calculated one from the Materials Project"}, "ground_state": {"method": "r²SCAN+U", "program": "our DFT code", "energy_above_hull_meV_per_atom": 0, "magnetic_order": "antiferromagnetic"}, "run_times": {"this_property": ["Our DFT code, r²SCAN+U single point with Bader charges (52 atoms, 48 k-points, spin-polarised): 2.2 min on 16 vCPUs (AMD EPYC)."]}}